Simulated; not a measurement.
{"formula": "Ca2ZrTiSi2O10", "space_group": "P-1", "property": "point defect", "of": {"defect": "Li on Ca's site"}, "method": {"name": "r²SCAN supercell at one k-point, searched from several starting structures in PBEsol, corrected for its size, and set against HSE06's band edges", "program": "VASP 6.6.1, with our DFT code for the band edges and the permittivity, and pydefect 0.10.1 for the correction", "known_error": "Twenty-four acceptors' levels were 0.26 eV from measured ones on average, and mostly too deep; formation energies were 0.5 eV off for Schottky and Frenkel pairs, nearly all in halides, and a like calculation of neutral oxygen vacancies was 0.8 eV off."}, "notes": ["Charges from +3 to −1 were calculated, in a supercell of 80 atoms whose images lie 10.2 Å apart. There, at one mean-value k-point, away from Γ, VASP relaxed 17 defect structures with PBEsol, and then, with r²SCAN, the best at each charge that the defect held. A relaxation stops, often at its first step in the second functional, once it is predicted to gain under 4 meV more in the first or 8 meV in the second, and that gain is counted. One that runs out of steps may have up to 50 meV left. The size correction (after Kumagai and Oba) uses a static permittivity of 12 to 28 by axis.", "The remaining notes are on the crystal's structure and ground state.", "In a wide-gap oxide of Ti, V, Nb, Ta, Mo or W, the gap in r²SCAN is typically 0 to 15% below the measured edge of absorption, by our tests."], "caution": "Some of these results are doubtful; see the notes after them.", "values": {"host_band_gap_eV": 5.01, "stable_charges": [2, 1, 0, -1], "further_charges_may_be_stable": true, "transition_levels": [{"charges": "+2/+1", "above_valence_band_eV": 0.76, "below_conduction_band_eV": 4.25}, {"charges": "+1/0", "above_valence_band_eV": 0.96, "below_conduction_band_eV": 4.06}, {"charges": "0/-1", "above_valence_band_eV": 1.11, "below_conduction_band_eV": 3.91}], "formation_energy_with_fermi_level_at_valence_band_top_eV": {"+2": 0.53, "+1": 1.29, "0": 2.25, "-1": 3.36}, "formation_energy_with_fermi_level_in_mid_gap_eV": 0.85, "growth_for_these_energies": {"favours_the_defect": "most", "chemical_potentials_from_elements_at_0_K_eV": {"Li": -3.0, "Ca": -5.98}, "in_equilibrium_with": ["the phases into which the crystal would decompose, in its place", "O₂ gas at 1000 K and 1 bar", "solid ZrO₂ from the Materials Project", "solid CaSiO₃ from the Materials Project", "solid ZrSiO₄ from the Materials Project", "solid Li₂SiO₃ from the Materials Project"]}, "unpaired_electrons": {"+2": 1, "+1": 0, "0": 1, "-1": 0}, "capture_of_a_carrier": {"charge_before": 0, "captures": "electron", "zero_phonon_line_eV": 3.91, "relaxation_energy_eV": 1.5, "mean_phonon_energy_meV": 61, "huang_rhys_factor": 24.5, "classical_barrier_to_nonradiative_capture_eV": 0.96, "emission_peak_if_radiative_eV": 2.4, "emission_width_at_300_K_eV": 0.79}}, "structure": {"cell": {"a": 5.415, "b": 5.583, "c": 7.252, "alpha": 104.26, "beta": 102.65, "gamma": 106.41}, "sites": [["Ca", "2i", 0.3373, 0.6684, 0.7041], ["Zr", "1a", 0, 0, 0], ["Ti", "1b", 0, 0, 0.5], ["Si", "2i", 0.323, 0.6858, 0.2556], ["O", "2i", 0.0876, 0.9294, 0.7379], ["O", "2i", 0.0943, 0.6815, 0.3733], ["O", "2i", 0.2724, 0.3915, 0.1113], ["O", "2i", 0.323, 0.8888, 0.1289], ["O", "2i", 0.3894, 0.2396, 0.5691]], "relaxed_in": "r²SCAN", "starting_structure": "a calculated one from the Materials Project"}, "ground_state": {"method": "r²SCAN", "program": "our DFT code", "energy_above_hull_meV_per_atom": 10, "magnetic_order": "none"}, "notes_on_the_results": {"notes": ["Aligned by the mean electrostatic potential, HSE06's valence-band top lies 0.74 eV below r²SCAN's, and its conduction-band bottom 0.62 eV above r²SCAN's, whose gap is 3.64 eV with the supercell's settings. Unless it is said below, a deep level stays put while those edges move, so its depth changes by that edge's shift.", "At a charge of −1, it has 4 O at 2.01 to 2.32 Å, where Ca had 6 O at 2.26 to 2.50 Å (of which 3 O are now 2.87 to 3.21 Å away), and lies 0.8 Å off the site. At a charge of 0, with one unpaired electron and 75% of the atoms' spin on one O, it has 4 O at 1.98 to 2.47 Å, where Ca had 6 O at 2.26 to 2.50 Å (of which 2 O are now 2.88 Å away), and lies 0.5 Å off the site. At a charge of +1, it has 5 O at 2.04 to 2.59 Å, where Ca had 6 O at 2.26 to 2.50 Å (of which 1 O is now 2.69 Å away), and lies 0.5 Å off the site, and 2 O atoms have moved 0.6 to 0.8 Å off their sites, and two O have formed a bond of 1.51 Å. At a charge of +2, with one unpaired electron and 82% of the atoms' spin on two O, it has 5 O at 2.01 to 2.68 Å, where Ca had 6 O at 2.26 to 2.50 Å (of which 1 O is now 2.71 Å away), and lies 0.6 Å off the site, and one O atom has moved 1.1 Å off its site, and two O have formed a bond of 1.34 Å. At a charge of +3, with two unpaired electrons and 75% of the atoms' spin on three O, it has 5 O at 2.00 to 2.66 Å, where Ca had 6 O at 2.26 to 2.50 Å (of which 1 O is now 2.66 Å away), and lies 0.6 Å off the site, and one O atom has moved 1.0 Å off its site, and two O have formed a bond of 1.35 Å.", "These energies put the crystal 10 meV per atom above its competing phases of other formulas, which is within the functional's error, so it is taken as level with them, which narrows the chemical potentials' range or fixes them.", "At a charge of 0 the defect can capture an electron from the conduction-band bottom, which frees 3.91 eV. The atoms then move, by 4.6 amu^½ Å in mass-weighted distance, and give 1.50 eV to phonons, so the emission peaks at 2.40 eV. Of that relaxation, 0.40 eV is the correction for the cell's size, mostly for the ions' polarisation beyond it. The motion and its forces are only those within the cell. By the forces that set off that motion, the phonons' mean energy is 61 meV, and so the Huang–Rhys factor is 24. That makes the band 0.72 eV wide at half its height in the cold, and 0.79 eV at 300 K. The two states' parabolas cross 0.96 eV up, which is the classical barrier to capture without light. Any error in HSE06's gap passes into these energies. Stiff modes rule the phonons' mean energy, so the Huang–Rhys factor is a lower bound. The electron is taken from its band's edge, though by this method it first traps itself in this crystal, by 0.89 eV, which would lower the zero-phonon line by as much. In our tests in GaN, this method's emission peaks were 0.15 to 0.9 eV too low.", "At a charge of +3 the last hole lies on the host, is repelled by the defect, and is bound by less than the valence-band top moves from r²SCAN to HSE06, so that charge isn't counted. Whether a charge more positive than +2 is stable isn't known, since that turns on an energy that this method can't give.", "These numbers aren't settled, and are only for information. With the Fermi level at the valence-band top, the formation energy came out at −0.20 eV at a charge of +3. Counted from the valence-band top, the runs put the level (+3/+2) at 0.73 eV.", "O₂ is taken as no richer than at 1000 K and 1 bar, and all else is at 0 K. With the Fermi level less than 1.66 eV below the conduction-band bottom its energy is below zero, so it would form until it had pushed the Fermi level back.", "By this method, the last hole at a charge of +2 and +1 is bound hardly more deeply, if at all, than one that traps itself in the perfect crystal, which gains 1.06 eV with its self-interaction avoided. So it may belong or pass to the host, and those charges may not be stable. The charges +1 and 0 are stable by 0.10 eV at most, which is within this method's error, so they may not all be stable. Each charge's spin was chosen at a k-point that splits degenerate levels, and in PBEsol unless another came close there, so a higher one may be the true one. This Li has no valence electron left to give once the defect's charge is −1, so at +1 the further holes are on the host's atoms. Only the nearest neighbours are listed, so longer bonds may be left out. In such a compound of Ti, HSE06's gap may be too wide as well as too narrow, and the levels' depths err with it. The edges' error also passes into the formation energies of charged states, and of those with a shallow or localised carrier."]}, "run_times": {"this_property": ["Our DFT code, r²SCAN single point (16 atoms, 60 k-points): 15 s on 4 vCPUs (Intel Xeon).", "Our DFT code, HSE06 single point with band energies (16 atoms, 36 k-points, bands at 2 k-points): 55 s on 16 vCPUs (AMD EPYC).", "Our DFT code, r²SCAN single point with band energies (16 atoms, 120 k-points, bands at 4 k-points): 9 s on 16 vCPUs (AMD EPYC).", "Our DFT code, r²SCAN DFPT Γ-point phonons, permittivity and Born charges with their ground state (16 atoms, 60 k-points, further k-points of its own for the field's response): 39 s on 16 vCPUs (AMD EPYC).", "pydefect, finite-size charge corrections, 19 runs: 2 to 3 s each on 4 vCPUs (Intel Xeon), summing to 39 s.", "Its runs, timed or not, include those on the perfect crystal, and any on an element, but not those behind its hull of competing phases."]}}